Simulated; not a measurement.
{"material": "amorphous SiO₂/largely crystalline HfO₂ with an oxide layer of 50% Al and 50% Mg", "family": "dipole layers between amorphous silica and largely crystalline hafnia", "design": {"dopant": "Al", "codopant": "Mg", "share": 50}, "added_cations_1e14_per_cm2": {"Al": 3.63, "Mg": 3.63}, "method": "Learned potentials made this structure. NEP89 quenched the two films, and PET-MAD relaxed them, and then, with every mass set to 25 u, melted the middle of the stack at 5000 K, held it at 3200 K for 4.5 ps, cooled it to 1400 K in 9 ps and then to 100 K, and relaxed it. r²SCAN at 500 eV (PAW, Γ point, dipole correction) then relaxed it for up to 12 steps, towards 0.12 eV/Å. Atoms tagged 0 stayed where the potentials put them, and those tagged 2 moved as one body. The undoped stacks' and crystalline oxides' values were calculated beforehand in the DFT code, with the same PAW files. A threshold shift is the vacuum step of a blank, which is the same stack with a layer of HfO₂, less this stack's.", "check_against_measurements": "This method missed its check: for six elements, differences between mean shifts were 0.32 V off, where 0.25 was allowed and predicting no change gives 0.44. That supports a large change's direction, and not its size. The other quantities are unchecked. Measured with Al alone, in other stacks: +40 mV for each 10¹⁴/cm² (Suarez-Segovia et al., IEEE Electron Device Letters), and +0.12 V for 0.56 nm of its oxide (Zheng et al., IEEE Transactions on Electron Devices, 2022).", "limits": "There is no silicon channel, gate metal or fixed charge, and the layer was put at the interface by hand. The potentials have no explicit long-range electrostatics. PET-MAD's energies favour large dipoles more than r²SCAN's do, so it probably exaggerates differences between layers. The slab's free faces can set its gap. The melt's height is fixed by an assumed volume for each oxide, which the added thickness mostly repeats.", "note": "This is one small glass. Its step scatters from glass to glass by 0.6 to 1.2 V, depending on the layer, so only the mean of many is a prediction. A state's shares are as the DFT code divides it among the atoms, and another division would give other shares.", "zero_of_the_shifts": "The blank only adds HfO₂ to HfO₂, which should shift nothing, yet its vacuum step lies 0.26 ± 0.05 V from that of the stack with no layer, for an unknown cause. So the zero of these shifts is unsure by about that much, and those from the blank were mostly more negative than the measured ones.", "threshold_shift_of_all_cells_V": {"mean": -0.264, "standard_error": 0.083, "cells": 128, "mean_from_the_stack_with_no_layer": 0.0}, "r2SCAN": {"vacuum_step_hafnia_less_silica_eV": -1.121, "slab_gap_eV": 3.684, "highest_filled_state_shares": {"O": 0.94, "Si": 0.01, "Hf": 0.02, "Mg": 0.0, "Al": 0.03}, "lowest_empty_state_shares": {"O": 0.53, "Si": 0.39, "Hf": 0.01, "Mg": 0.08, "Al": 0.0}, "threshold_shift_V": -0.169, "largest_force_left_eV_per_angstrom": 0.063, "dopants": {"Al": {"effective_coordination_number": 3.91, "oxygen_bond_angstrom": 1.759, "share_of_its_oxygens_on_Si": 0.5, "share_of_its_oxygens_on_Hf": 0.29}, "Mg": {"effective_coordination_number": 4.32, "oxygen_bond_angstrom": 2.058, "share_of_its_oxygens_on_Si": 0.41, "share_of_its_oxygens_on_Hf": 0.65}}, "Si_O_Si_bridges": 42, "oxygens_on_one_Si": 12, "O_O_bonds": 0}, "structure_from_the_learned_potentials": {"cell_angstrom": [10.5, 10.5, 28.0], "elements": "O Si O Si O O O Si Si Si Si O O O O O O O Si O O O O O O O O Si Si O O O Si Si Si Si O O O O O Si O Si Si O O Si O O O Si Si Si O O Si O O O O O O O O O O Si Si O O Si O O O Hf Hf O O O O Hf Hf O O Hf O O O Hf Hf O Hf O O O O O O Hf Hf Hf O Hf Hf O O O O O O O O O Hf Hf Hf O O O O Hf Hf O O O Hf O O Hf O Hf Hf O Hf O O O O Hf O O O O O O O O Mg Al Al O O Mg Mg O Al O Al O O Mg", "tags": "000111001000100001110011001000101100001100001110000111111100111110111110122111221122221221111121112222111211111111122221222222111121212122122222111111111111111111", "positions_angstrom": [[5.39, 8.342, 5.669], [2.246, 3.444, 5.752], [2.34, 6.485, 7.736], [2.241, 8.777, 11.389], [9.026, 4.548, 10.662], [4.476, 7.3, 15.335], [1.194, 2.421, 5.035], [0.856, 8.887, 6.251], [7.46, 4.463, 9.892], [4.861, 2.137, 6.367], [2.404, 6.354, 6.107], [0.125, 1.775, 7.36], [9.73, 9.238, 10.132], [1.341, 10.381, 5.813], [5.27, 7.155, 7.984], [6.27, 3.005, 6.379], [5.158, 4.375, 8.227], [3.629, 3.537, 10.128], [1.376, 1.328, 11.062], [6.23, 7.657, 12.426], [3.773, 2.955, 5.46], [7.704, 4.504, 8.263], [8.806, 7.352, 11.712], [3.508, 4.436, 12.672], [3.962, 6.274, 5.739], [1.108, 8.76, 7.848], [2.465, 8.022, 9.958], [6.443, 4.4, 7.232], [5.823, 9.786, 6.282], [7.312, 9.922, 5.693], [7.52, 0.209, 10.197], [1.628, 7.661, 5.512], [7.394, 6.601, 11.986], [5.361, 0.635, 14.144], [0.986, 2.712, 8.34], [5.941, 8.342, 8.84], [6.418, 5.698, 6.24], [5.719, 9.681, 7.911], [1.997, 10.357, 11.196], [3.628, 8.592, 12.237], [4.353, 1.982, 7.918], [0.433, 1.247, 5.856], [5.031, 0.62, 5.809], [8.786, 10.09, 6.246], [9.781, 8.663, 11.667], [5.265, 8.715, 10.273], [4.506, 4.545, 15.185], [1.553, 7.498, 8.75], [9.752, 8.802, 5.983], [9.444, 0.815, 5.394], [1.853, 4.984, 5.417], [2.701, 3.818, 11.479], [0.114, 5.042, 10.073], [4.486, 5.858, 16.016], [9.273, 9.743, 12.726], [10.394, 1.586, 11.611], [5.217, 8.835, 11.899], [2.303, 2.319, 11.94], [0.121, 3.906, 8.987], [8.699, 10.322, 7.861], [7.546, 8.258, 9.051], [6.83, 5.749, 10.658], [4.789, 2.082, 13.766], [0.348, 6.521, 9.443], [1.546, 1.774, 9.51], [2.088, 3.343, 7.351], [1.286, 4.67, 11.146], [8.366, 9.698, 9.331], [4.788, 3.113, 9.12], [6.345, 3.11, 10.072], [5.687, 10.337, 12.572], [5.295, 6.881, 6.382], [8.345, 2.164, 17.083], [7.719, 0.492, 22.961], [7.391, 9.242, 21.148], [4.535, 5.718, 18.928], [7.153, 0.5, 17.5], [0.727, 7.483, 19.352], [10.16, 0.497, 22.91], [4.862, 9.249, 20.952], [2.085, 3.167, 14.925], [8.346, 5.448, 15.085], [1.028, 3.992, 21.436], [2.468, 3.991, 22.963], [4.909, 7.497, 22.91], [8.864, 5.743, 22.536], [8.767, 7.444, 18.895], [7.719, 3.992, 22.965], [2.141, 2.242, 21.149], [9.86, 2.267, 18.723], [7.318, 7.518, 17.408], [7.594, 7.233, 15.471], [7.154, 3.848, 17.588], [3.45, 4.06, 19.008], [2.469, 0.492, 22.963], [8.704, 0.555, 18.983], [8.301, 9.304, 17.291], [0.692, 9.203, 17.384], [7.391, 2.244, 21.149], [3.613, 5.742, 22.538], [3.614, 9.241, 22.536], [6.278, 3.994, 21.438], [8.661, 3.89, 18.998], [9.871, 5.632, 18.811], [9.743, 9.262, 18.81], [2.141, 9.242, 21.148], [5.852, 2.223, 17.477], [5.999, 7.507, 19.231], [6.673, 0.702, 15.15], [0.686, 3.954, 19.24], [9.94, 1.459, 14.54], [5.973, 4.114, 19.287], [6.017, 0.313, 19.228], [0.684, 5.867, 17.307], [4.425, 2.273, 18.853], [1.027, 0.493, 21.437], [8.865, 2.243, 22.538], [10.16, 3.998, 22.907], [10.114, 2.25, 20.952], [5.733, 5.775, 17.177], [7.719, 7.492, 22.962], [1.028, 7.493, 21.435], [8.864, 9.242, 22.537], [2.468, 7.491, 22.961], [10.112, 9.252, 20.951], [10.112, 5.751, 20.951], [4.613, 9.182, 18.895], [3.433, 0.368, 19.092], [0.757, 0.598, 19.227], [1.855, 7.477, 17.727], [2.141, 5.741, 21.148], [1.997, 0.492, 17.648], [6.278, 7.493, 21.437], [0.537, 2.264, 17.01], [6.278, 0.492, 21.436], [5.759, 9.148, 17.128], [7.391, 5.742, 21.15], [10.16, 7.498, 22.907], [3.404, 7.486, 19.091], [3.614, 2.242, 22.538], [4.863, 2.248, 20.954], [4.909, 3.997, 22.909], [4.909, 0.494, 22.909], [4.862, 5.751, 20.953], [8.05, 2.097, 12.812], [7.814, 5.449, 13.077], [4.255, 10.17, 14.779], [8.408, 5.582, 17.228], [2.007, 3.943, 17.536], [3.648, 3.433, 14.149], [9.463, 0.938, 12.939], [9.839, 4.116, 14.521], [7.209, 3.953, 15.516], [6.798, 1.324, 11.491], [7.99, 2.174, 14.937], [3.228, 5.866, 17.106], [4.464, 8.923, 15.893], [0.837, 8.204, 11.998], [0.435, 2.759, 15.184], [3.175, 9.18, 17.125], [3.054, 2.139, 17.378], [9.062, 3.819, 12.624]]}, "structure_after_r2SCAN": {"cell_angstrom": [10.5, 10.5, 28.0], "elements": "O Si O Si O O O Si Si Si Si O O O O O O O Si O O O O O O O O Si Si O O O Si Si Si Si O O O O O Si O Si Si O O Si O O O Si Si Si O O Si O O O O O O O O O O Si Si O O Si O O O Hf Hf O O O O Hf Hf O O Hf O O O Hf Hf O Hf O O O O O O Hf Hf Hf O Hf Hf O O O O O O O O O Hf Hf Hf O O O O Hf Hf O O O Hf O O Hf O Hf Hf O Hf O O O O Hf O O O O O O O O Mg Al Al O O Mg Mg O Al O Al O O Mg", "tags": "000111001000100001110011001000101100001100001110000111111100111110111110122111221122221221111121112222111211111111122221222222111121212122122222111111111111111111", "positions_angstrom": [[5.39, 8.342, 5.669], [2.246, 3.444, 5.752], [2.34, 6.485, 7.736], [2.199, 8.712, 11.392], [8.984, 4.498, 10.63], [4.179, 7.024, 15.116], [1.194, 2.421, 5.035], [0.856, 8.887, 6.251], [7.428, 4.421, 9.87], [4.861, 2.137, 6.367], [2.404, 6.354, 6.107], [0.125, 1.775, 7.36], [9.724, 9.155, 10.103], [1.341, 10.381, 5.813], [5.27, 7.155, 7.984], [6.27, 3.005, 6.379], [5.158, 4.375, 8.227], [3.576, 3.533, 10.09], [1.339, 1.258, 11.027], [6.186, 7.553, 12.394], [3.773, 2.955, 5.46], [7.704, 4.504, 8.263], [8.775, 7.218, 11.654], [3.44, 4.348, 12.663], [3.962, 6.274, 5.739], [1.108, 8.76, 7.848], [2.459, 8.001, 9.954], [6.443, 4.4, 7.232], [5.823, 9.786, 6.282], [7.312, 9.922, 5.693], [7.533, 0.164, 10.201], [1.628, 7.661, 5.512], [7.344, 6.501, 11.946], [5.169, 0.432, 14.043], [0.986, 2.712, 8.34], [5.941, 8.342, 8.84], [6.418, 5.698, 6.24], [5.719, 9.681, 7.911], [1.99, 10.298, 11.203], [3.577, 8.446, 12.222], [4.353, 1.982, 7.918], [0.433, 1.247, 5.856], [5.031, 0.62, 5.809], [8.786, 10.09, 6.246], [9.732, 8.545, 11.625], [5.231, 8.667, 10.253], [4.294, 4.219, 15.153], [1.553, 7.498, 8.75], [9.752, 8.802, 5.983], [9.444, 0.815, 5.394], [1.853, 4.984, 5.417], [2.64, 3.788, 11.44], [0.078, 5.041, 10.069], [4.189, 5.605, 15.849], [9.172, 9.596, 12.676], [10.342, 1.462, 11.551], [5.156, 8.704, 11.869], [2.243, 2.28, 11.887], [0.121, 3.906, 8.987], [8.699, 10.322, 7.861], [7.542, 8.24, 9.032], [6.771, 5.708, 10.594], [4.606, 1.871, 13.635], [0.336, 6.513, 9.43], [1.529, 1.73, 9.486], [2.088, 3.343, 7.351], [1.239, 4.659, 11.145], [8.371, 9.666, 9.316], [4.762, 3.116, 9.109], [6.302, 3.071, 10.041], [5.59, 10.205, 12.501], [5.295, 6.881, 6.382], [8.048, 1.896, 16.925], [7.344, 0.201, 22.771], [7.016, 8.951, 20.957], [4.184, 5.433, 18.744], [6.843, 0.23, 17.329], [0.386, 7.179, 19.154], [9.785, 0.206, 22.72], [4.487, 8.957, 20.761], [1.877, 2.919, 14.76], [8.18, 5.231, 15.018], [0.654, 3.701, 21.246], [2.093, 3.7, 22.772], [4.534, 7.206, 22.719], [8.49, 5.451, 22.346], [8.426, 7.188, 18.741], [7.344, 3.701, 22.775], [1.767, 1.951, 20.958], [9.526, 1.999, 18.548], [6.995, 7.256, 17.253], [7.349, 6.988, 15.327], [6.833, 3.572, 17.411], [3.113, 3.762, 18.798], [2.094, 0.2, 22.772], [8.355, 0.286, 18.82], [7.986, 9.04, 17.117], [0.367, 8.919, 17.201], [7.016, 1.952, 20.959], [3.238, 5.45, 22.347], [3.239, 8.95, 22.346], [5.904, 3.702, 21.247], [8.317, 3.608, 18.834], [9.539, 5.366, 18.64], [9.408, 8.999, 18.622], [1.766, 8.951, 20.958], [5.542, 1.949, 17.288], [5.644, 7.23, 19.064], [6.468, 0.477, 15.048], [0.345, 3.689, 19.068], [9.746, 1.261, 14.429], [5.623, 3.836, 19.088], [5.647, 0.04, 19.031], [0.325, 5.598, 17.095], [4.105, 1.97, 18.653], [0.653, 0.201, 21.247], [8.49, 1.952, 22.348], [9.785, 3.706, 22.716], [9.739, 1.958, 20.762], [5.417, 5.563, 17.02], [7.345, 7.201, 22.772], [0.654, 7.201, 21.244], [8.489, 8.951, 22.347], [2.094, 7.2, 22.77], [9.738, 8.96, 20.76], [9.738, 5.46, 20.761], [4.274, 8.883, 18.706], [3.071, 0.057, 18.923], [0.403, 0.313, 19.028], [1.512, 7.191, 17.525], [1.766, 5.45, 20.958], [1.684, 0.181, 17.477], [5.904, 7.201, 21.246], [0.249, 2.085, 16.857], [5.903, 0.2, 21.246], [5.439, 8.853, 16.944], [7.017, 5.45, 20.96], [9.785, 7.206, 22.717], [3.046, 7.204, 18.903], [3.239, 1.95, 22.348], [4.489, 1.957, 20.764], [4.534, 3.705, 22.719], [4.535, 0.203, 22.718], [4.488, 5.46, 20.762], [7.929, 1.962, 12.697], [7.719, 5.305, 12.989], [4.054, 9.95, 14.631], [8.065, 5.326, 17.12], [1.684, 3.633, 17.374], [3.453, 3.191, 14.039], [9.327, 0.798, 12.806], [9.691, 3.936, 14.42], [7.022, 3.725, 15.341], [6.648, 1.245, 11.418], [7.802, 1.939, 14.819], [2.906, 5.616, 16.907], [4.162, 8.642, 15.696], [0.795, 8.125, 11.983], [0.233, 2.557, 15.054], [2.858, 8.891, 16.908], [2.759, 1.806, 17.176], [8.949, 3.678, 12.556]]}, "run_times": ["melt and quench of 2 cells with the learned potential PET-MAD, 64 runs (162 atoms): 2,383 to 5,736 s each on 4 vCPUs (AMD EPYC, Intel Xeon).", "r²SCAN relaxation, 128 runs (162 atoms): 90 to 1,083 s each on 16 vCPUs (AMD EPYC, Intel Xeon).", "HSE06 single point, 4 runs (162 atoms): 473 to 665 s each on 16 vCPUs (AMD EPYC, Intel Xeon)."]}